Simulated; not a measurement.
{"formula": "Mg5Pd6P", "space_group": "Cmmm", "property": "plasma frequency and Fermi velocity", "method": {"name": "r²SCAN", "program": "The DFT code and BoltzTraP2 26.3.1", "known_error": "In our tests on 28 metals, its plasma frequencies missed the measured ones by 13% in the median and were mostly too high, most of all in the magnets Fe and FeSn, at 1.7 and 2.6 times the measured."}, "notes": ["BoltzTraP2 interpolated the bands from 3381 irreducible k-points. The sums over the Fermi surface are at 300 K, without spin–orbit coupling. The plasma frequency is Drude's, unscreened. All electrons are taken to have one mean free path λ, which isn't calculated. Correlations that make electrons heavier are left out."], "structure": {"cell": {"a": 4.461, "b": 13.338, "c": 6.191}, "sites": [["Mg", "2a", 0, 0, 0], ["Mg", "4i", 0, 0.3293, 0], ["Mg", "4j", 0, 0.3285, 0.5], ["Pd", "4l", 0, 0.5, 0.2633], ["Pd", "8n", 0, 0.1566, 0.2612], ["P", "2d", 0, 0, 0.5]], "relaxed_in": "r²SCAN", "starting_structure": "a calculated one from the Alexandria database"}, "values": {"plasma_frequency_eV": 4.93, "rms_fermi_velocity_1e5_m_per_s": 6.23, "resistivity_times_mean_free_path_1e-16_ohm_m2": 13.4, "lowest_plasma_frequency_eV": 4.65, "highest_plasma_frequency_eV": 5.11, "resistivity_times_mean_free_path_along_best_axis_1e-16_ohm_m2": 12.4, "resistivity_times_mean_free_path_along_worst_axis_1e-16_ohm_m2": 14.3}, "ground_state": {"method": "r²SCAN", "program": "dft", "energy_above_hull_meV_per_atom": 64, "magnetic_order": "none"}, "notes_on_the_results": {"notes": ["The plasma frequency is 5.11 eV along a, 5.02 along b and 4.65 along c, with a root mean square of 4.93. On their own k-mesh, these sums have 0.37 states per eV and atom at the Fermi level.", "The resistivity times λ is 12.4 × 10⁻¹⁶ Ω m² along a, 13.7 along c and 14.3 along b, with a harmonic mean of 13.4."]}, "run_times": {"this_property": ["r²SCAN single point with band energies, 13 runs (12 atoms, 270 k-points): from 13 s (bands at 83 k-points) to 26 s (bands at 845 k-points) on 16 vCPUs (AMD EPYC), summing to 4.0 min.", "BoltzTraP2, band interpolation and Boltzmann transport, 4 runs (12 atoms, 7 bands): from 8 s (83 irreducible k-points) to 16 s (1,283 irreducible k-points) on 4 vCPUs (AMD EPYC), summing to 46 s.", "BoltzTraP2, band interpolation and Boltzmann transport (12 atoms, 7 bands, 3,381 irreducible k-points): 45 s on 32 vCPUs (AMD EPYC).", "Together these used 90 vCPU-minutes."]}}